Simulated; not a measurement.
{"formula": "SrCaRh4", "space_group": "F-43m", "property": "Bader charges", "method": {"name": "r²SCAN, with Bader's analysis of the density", "program": "our DFT code", "known_error": "In our tests on over 100 crystals, our DFT code's and VASP's mean charges of an element differed by 0.01 e in the median, and by about 0.3 e at most, in perchlorates, where our DFT code's match a calculation with all the electrons."}, "notes": ["A Bader charge is not an oxidation state: in a salt it's usually smaller, and in an alloy it also counts how the atoms share the space.", "Our own script averages the atoms' charges, and gives any maximum of the density on a bond between two like atoms of a non-metal or metalloid to those atoms.", "Electrons between the atoms, as in an electride, count as an atom's unless the density has a maximum there."], "structure": {"cell": {"a": 7.6}, "sites": [["Sr", "4a", 0, 0, 0], ["Ca", "4c", 0.25, 0.25, 0.25], ["Rh", "16e", 0.6247, 0.6247, 0.6247]], "relaxed_in": "r²SCAN", "starting_structure": "a calculated one from the Alexandria database"}, "values": {"mean_charges_e": {"Sr": 1.27, "Ca": 1.35, "Rh": -0.66}, "mean_basin_volumes_Å3": {"Sr": 16.3, "Ca": 12.8, "Rh": 20.1}}, "ground_state": {"method": "r²SCAN", "program": "our DFT code", "energy_above_hull_meV_per_atom": 18, "magnetic_order": "none"}, "run_times": {"this_property": ["Our DFT code, r²SCAN single point with Bader charges (6 atoms, 9×9×9 k-mesh): 11 s on 4 vCPUs (AMD EPYC)."]}}